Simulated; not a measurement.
{"formula": "MnFeIr4Ga2", "space_group": "P4/mmm", "property": "relaxed structure and formation energy", "method": {"name": "r²SCAN", "program": "our DFT code", "known_error": "On magnetic metals in our tests, it missed measured formation enthalpies by 0.08 eV per atom and volumes by 2% on average. Its competing phases and elements may have used any of our builds. Put on one zero, their energies agreed within 0.13 meV per atom in nine of ten, but about one magnetic run in fifty ended in another state."}, "notes": ["A learned potential took the relaxation's first steps, and DFT finished it. No distortion of lower symmetry was looked for, except any that an order of spins or orbitals brings, so the crystal may be unstable against one.", "The values with spin–orbit coupling rest on a further run, with no atom moved and the spins started along c. All the others leave it out. In our tests on six compounds, our DFT code and VASP differed by 0.01 eV per atom on average in the coupling's effect on the formation energy.", "The hull is built from a list of measured and predicted phases of these elements, in the same method. Most of those were relaxed by a learned potential and then loosely by DFT, which in a few left the potential's cell as it was.", "In our tests the cohesive energies of 22 transition metals missed by 0.4 eV per atom on average, and a compound carries its elements' errors in proportion.", "The states at the Fermi level are averaged over about 0.1 eV.", "A label such as Ga1 counts that element's sites, in the structure's order.", "Our list of phases has no other structure of this formula, so none was compared.", "r²SCAN puts the magnetic metals Cr, Fe and Co too low in energy beside many of their compounds, so one that has been made can seem unstable, most of all where that element is among its competing phases. In our tests, the formation energies of CoSb, Co₂P, Zr₂Co, HfCo₂, FeGe, FeSi and Cr₃Si lay about 0.1 to 0.2 eV per atom above measured ones, but those of Pt's alloys with Cr or Fe (CrPt₃, FePt, FePt₃ and Fe₃Pt) lay about as far below.", "r²SCAN can give a metal moments that are too large, or that the real one lacks, and can choose the wrong order."], "values": {"formation_energy_eV_per_atom": -0.446, "energy_above_hull_meV_per_atom": 0, "cohesive_energy_eV_per_atom": 5.7, "band_gap_eV": 0.0, "states_at_fermi_level_per_eV_per_atom": 0.2, "unenhanced_sommerfeld_coefficient_mJ_per_K2_per_mol_of_atoms": 0.47, "density_g_per_cm3": 15.35, "volume_Å3_per_atom": 13.78, "magnetic_order": "ferromagnetic", "kind_of_order_is_decided_in_this_method": true, "net_moment_μB_per_formula_unit": 9.05, "formation_energy_with_spin_orbit_eV_per_atom": -0.423, "band_gap_with_spin_orbit_eV": 0.0, "states_at_fermi_level_with_spin_orbit_per_eV_per_atom": 0.22, "dimensions_of_bonding": 3, "is_polar": false, "nearest_neighbours_Å": {"Fe–Ir": 2.6, "Ir–Ga": 2.6, "Mn–Ir": 2.63}, "neighbours": {"Mn": "8 Ir at 2.63 Å and 6 Ga at 3.02 Å", "Fe": "8 Ir at 2.60 Å and 6 Ga at 3.02 Å", "Ir": "2 Fe at 2.60 Å, 4 Ga (2 at 2.60 and 2 at 2.63 Å), 2 Mn at 2.63 Å and 6 Ir (1 at 2.97, 4 at 3.02 and 1 at 3.07 Å)", "Ga1": "8 Ir at 2.60 Å, 4 Fe at 3.02 Å and 2 Mn at 3.02 Å", "Ga2": "8 Ir at 2.63 Å, 4 Mn at 3.02 Å and 2 Fe at 3.02 Å"}, "lowest_mixture_of_other_formulas": [{"formula": "Ir2FeGa", "space_group": "Fm-3m", "share_of_atoms": 0.5, "formation_energy_eV_per_atom": -0.35, "structure_is_from": "the Materials Project"}, {"formula": "Ir2MnGa", "space_group": "Fm-3m", "share_of_atoms": 0.5, "formation_energy_eV_per_atom": -0.503, "structure_is_from": "the Materials Project"}], "energy_above_that_mixture_meV_per_atom": -19}, "structure": {"cell": {"a": 4.271, "c": 6.044}, "sites": [["Mn", "1a", 0, 0, 0], ["Fe", "1d", 0.5, 0.5, 0.5], ["Ir", "4i", 0, 0.5, 0.254], ["Ga", "1b", 0, 0, 0.5], ["Ga", "1c", 0.5, 0.5, 0]], "relaxed_in": "r²SCAN", "before_relaxation": {"source": "a calculated one from the Open Quantum Materials Database", "space_group": "P4/mmm", "cell": {"a": 4.302, "c": 6.068}, "sites": [["Mn", "1a", 0, 0, 0], ["Fe", "1d", 0.5, 0.5, 0.5], ["Ir", "4i", 0, 0.5, 0.2532], ["Ga", "1b", 0, 0, 0.5], ["Ga", "1c", 0.5, 0.5, 0]]}}, "notes_on_the_results": {"notes": ["The formation energy is relative to antiferromagnetic δ-Mn (lower in r²SCAN than its usual form), ferromagnetic bcc Fe, fcc Ir and α-Ga.", "The relaxed crystal is itself among the listed phases, one from OQMD.", "Its electrons could fill whole bands, but these overlap the next by at least 1.83 eV."]}, "run_times": {"relaxation_and_ground_state": ["The learned potential PET-OMat, first guess at the structure, which DFT may not use (8 atoms): 9 s on 4 vCPUs (AMD EPYC).", "Our DFT code, r²SCAN single point, 10 runs (spin-polarised): from 9 s (8 atoms, 96 k-points) to 35 s (16 atoms, 196 k-points, light settings) on 4 vCPUs, summing to 3.0 min.", "Our DFT code, r²SCAN single point, 7 runs (spin-polarised): from 11 s (16 atoms, 200 k-points, light settings) to 39 s (32 atoms, 128 k-points, light settings) on 16 vCPUs (AMD EPYC), summing to 2.1 min.", "Our DFT code, r²SCAN relaxation, 2 runs (spin-polarised, 4 steps): 9 s (8 atoms, 360 k-points) and 11 s (16 atoms, 243 k-points) on 16 vCPUs (AMD EPYC).", "Our DFT code, r²SCAN single point with band energies (8 atoms, 768 k-points, bands at 193 k-points, spin-polarised): 13 s on 16 vCPUs (AMD EPYC).", "Our DFT code, r²SCAN single point with band energies (8 atoms, 768 k-points, bands at 15 k-points, spin-polarised): 23 s on 4 vCPUs (AMD EPYC).", "Our DFT code, r²SCAN single point with density of states (8 atoms, 245 k-points, 1,960-point k-mesh for the density of states, spin-polarised): 8 s on 16 vCPUs (AMD EPYC).", "Our DFT code, r²SCAN+SOC single point with density of states (8 atoms, 245 k-points, 1,960-point k-mesh for the density of states): 32 s on 16 vCPUs (AMD EPYC).", "Together these used 67 vCPU-minutes."]}}